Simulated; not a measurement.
{"formula": "YCuS2", "space_group": "P2/m", "property": "orbital make-up of the electronic states", "method": {"name": "r²SCAN, with Löwdin's projections of the states", "program": "our DFT code", "known_error": "In our tests on 61 crystals, our DFT code and VASP agreed within 0.05 eV on a centre and 1 point on a share nine times in ten, but another choice of orbitals often changes a share by 10 to 60% of itself, and typically moves a centre by 0.1 eV, or by 0.3 for an early metal's d and 0.7 for a metal's p."}, "notes": ["Our DFT code projects the states on free atoms' orbitals, made orthogonal by Löwdin's method, and our own script averages over energy, so counts and shares are approximate.", "A shell's centre is the mean energy of the middle 80% of its filled states, over all its element's atoms, and its marks are the means around their 10% and 90% points. Its count includes its share of the bonds, so a formally empty shell has one too.", "Energies are from the valence-band top, and states are counted down to −12 eV, or −17 for Y 4d and S 3p. A shell may have gaps between its marks, so its centre is a mean and needn't be a level. Weight in a distant band can pull a mark far out, and the centre too.", "The shares of the highest filled and the lowest empty state are means over any states that are degenerate with them. Those within 0.3 eV can differ, since a flatter band nearby can outweigh that state.", "The rest of the states lies in shells that aren't named, such as most elements' outer s, or in no orbital, as between the atoms. Most metals' empty p shells aren't projected on, so their neighbours' counts and shares take in part of that weight.", "The d shell of Y is wide enough to take in part of the neighbours' states, so its weight in the filled states can be too high.", "The remaining notes are on the crystal's structure and ground state.", "r²SCAN puts Cu's and Ag's filled d levels too high, so such a compound's gap is typically 0.6 to 1.1 eV too narrow, and can close."], "caution": "The crystal's structure or ground state is in some doubt; see the notes after the results.", "values": {"filled_shells": {"Y 4d": {"electrons_per_atom": 1.9, "centre_eV": null, "lower_mark_eV": null, "upper_mark_eV": -1.0}, "Cu 3d": {"electrons_per_atom": 9.7, "centre_eV": -1.89, "lower_mark_eV": -3.8, "upper_mark_eV": -0.7}, "S 3p": {"electrons_per_atom": 4.8, "centre_eV": -3.29, "lower_mark_eV": -5.0, "upper_mark_eV": -0.9}}, "shares_within_0.3_eV_of_the_valence_band_top_percent": {"S 3p": 52, "Cu 3d": 43, "Y 4d": 3, "the rest": 3}, "shares_within_0.3_eV_of_the_conduction_band_bottom_percent": {"Y 4d": 73, "S 3p": 10, "Cu 3d": 6, "the rest": 10}, "shares_of_the_highest_filled_state_percent": {"S 3p": 56, "Cu 3d": 42, "the rest": 2}, "shares_of_the_lowest_empty_state_percent": {"Y 4d": 78, "S 3p": 7, "Cu 3d": 4, "the rest": 10}}, "structure": {"cell": {"a": 6.16, "b": 3.905, "c": 6.794, "beta": 90.45}, "sites": [["Y", "1a", 0, 0, 0], ["Y", "1f", 0, 0.5, 0.5], ["Cu", "2m", 0.3752, 0, 0.327], ["S", "2m", 0.2502, 0, 0.6645], ["S", "2n", 0.2521, 0.5, 0.1719]], "relaxed_in": "r²SCAN", "starting_structure": "a calculated one from the Alexandria database"}, "ground_state": {"method": "r²SCAN", "program": "our DFT code", "energy_above_hull_meV_per_atom": 7, "magnetic_order": "none"}, "notes_on_the_results": {"notes": ["Part of Y 4d lies far down, among the s bands, which pull its lower mark down to −12.1 eV, and can pull its centre too, which comes out at −4.01 eV, so neither is given as a value.", "The remaining notes are on the crystal's structure and ground state.", "The crystal lies 7 meV per atom above another structure of this formula, one from the Materials Project in space group Pnma."]}, "run_times": {"this_property": ["Our DFT code, r²SCAN single point with density of states (8 atoms, 112 k-points, 1,008-point k-mesh for the density of states): 15 s on 16 vCPUs (AMD EPYC)."]}}